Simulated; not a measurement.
{"formula": "Pb2B2S5", "space_group": "P4_12_12", "property": "spin–orbit splittings at the band edges", "method": {"name": "r²SCAN with spin–orbit coupling", "program": "dft", "known_error": "In our tests on 11 semiconductors with no atom heavier than tellurium, r²SCAN's split-off energies were typically 5% under the measured ones (in Carrier and Wei, arXiv:cond-mat/0403409), while its gaps are usually too narrow, and its spin splittings have had only one test against measurement (Sakano et al., arXiv:1205.3005)."}, "notes": ["The bands, and so the gap, were made self-consistent with spin–orbit coupling, with no atom moved.", "Coordinates of k are in the reciprocal axes of the conventional cell.", "The remaining notes are on the crystal's structure and ground state.", "Without spin–orbit coupling, the gap in r²SCAN of a compound of Pb, Bi or Po can be far wider than the real one, as it is in PbTe and Bi₂Te₃.", "With spin–orbit coupling a gap in r²SCAN is usually too narrow, so it needn't be nearer the real one than the gap without."], "caution": "The crystal's structure or ground state is in some doubt; see the notes after the results.", "values": {"r²SCAN_gap_without_the_coupling_eV": 1.99, "r²SCAN_gap_with_the_coupling_eV": 1.57, "valence_top_at": "near k = (0, 0, 0.33)", "conduction_bottom_at": "near k = (0.17, 0.17, 0)", "valence_spin_splitting_meV": 10, "valence_spin_splitting_coefficient_α_eV_Å": 0.11, "conduction_spin_splitting_meV": 64, "conduction_spin_splitting_coefficient_α_eV_Å": 0.28}, "structure": {"cell": {"a": 9.702, "c": 15.662}, "sites": [["Pb", "8b", 0.0491, 0.3537, 0.0876], ["Pb", "8b", 0.0575, 0.7663, 0.07], ["B", "8b", 0.068, 0.0942, 0.8157], ["B", "8b", 0.0741, 0.7718, 0.8192], ["S", "4a", 0.4016, 0.4016, 0], ["S", "4a", 0.7356, 0.7356, 0], ["S", "8b", 0.066, 0.934, 0.6098], ["S", "8b", 0.0717, 0.2515, 0.8885], ["S", "8b", 0.0737, 0.6157, 0.8955], ["S", "8b", 0.0947, 0.235, 0.2517]], "relaxed_in": "r²SCAN", "starting_structure": "a calculated one from the Materials Project"}, "ground_state": {"method": "r²SCAN", "program": "dft", "energy_above_hull_meV_per_atom": 0, "magnetic_order": "none"}, "notes_on_the_results": {"notes": ["Without the coupling, neither edge is a threefold level that lies clear of the other bands, so no split-off energy is given.", "Spins at the valence edge: the band's two branches lie 9.7 meV apart. The edge lies 0.067 Å⁻¹ from Z, where time reversal makes them meet, and 4.1 meV higher than the band there. Near Z they part by 2αk, with a linear coefficient α of 0.11 eV Å along [0 0 1] and next to nothing across it. The spins keep mostly to one axis, along [0 0 1]. Their component along it makes up 100% of their squared length, with each direction of k weighted by its splitting squared. Rashba's pattern makes up 0% of the spins' squared length, with the same weights.", "Spins at the conduction edge: the band's two branches lie 64 meV apart. The edge lies 0.153 Å⁻¹ from Γ, where time reversal makes them meet, and 13 meV lower than the band there. Near Γ they part by 2αk, with a linear coefficient α of 0.28 eV Å along [0 0 1] and 0.18 across it. The edge's offset is partly in a direction with less splitting, and parts the levels only as 0.096 Å⁻¹ would at the largest α. The spins point towards the point or away from it, in a radial pattern, one way where k lies along [0 0 1] and the other way where it lies across that. Their component along any one axis makes up at most 35% of their squared length, with each direction of k weighted by its splitting squared. Rashba's pattern makes up 0% of the spins' squared length, with the same weights.", "The remaining notes are on the crystal's structure and ground state.", "The ground state's band edges weren't searched for again with spin–orbit coupling, so its gap with that may be too wide."]}, "run_times": {"this_property": ["r²SCAN+SOC single point with band energies (72 atoms, 8 k-points, with a search for the band edges over many further k-points): 24 min on 16 vCPUs (Intel Xeon)."]}}